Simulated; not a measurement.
{"formula": "CeUVO6", "space_group": "P-31c", "property": "magnetic ordering temperature, exchange couplings and magnons", "method": {"name": "r²SCAN+U (U = 1 eV on Ce, 1 eV on uranium and 1 eV on V) fit to collinear orders' energies, with a classical Monte Carlo", "program": "The DFT code and UppASD 6.0.2", "known_error": "On oxides and fluorides with a U it was mostly too low, and came within a quarter of the measured ordering temperature for 7 of 9 in our first test but only 1 of 11 in a second, where it gave 0.1 to 2 times the measured one, and it was far too high for a ferromagnetic iodide."}, "notes": ["The couplings are from the energies of collinear orders, with the relaxed crystal held. 12 runs were made, in cells of up to 36 atoms. The k-meshes have 45 to 75 points.", "The Curie–Weiss temperature is much rougher than an ordering temperature, and can have the wrong sign where couplings compete.", "With a U the couplings and magnons may still be too strong. Classical spins order too low, which can hide that in the temperature.", "The remaining notes are on the crystal's structure and ground state.", "The ground state's two gaps alone don't show whether spin–orbit coupling has inverted the bands.", "In our tests on oxides, the gap in r²SCAN with a U missed measured ones by 0.5 eV on average, and was about as often too wide as too narrow.", "r²SCAN+U can choose the wrong magnetic order, or give one to a crystal that really has none."], "caution": "Some of these results are doubtful; see the notes after them.", "structure": {"cell": {"a": 5.404, "c": 10.215}, "sites": [["Ce", "2b", 0, 0, 0], ["U", "2c", "1/3", "2/3", 0.25], ["V", "2d", "2/3", "1/3", 0.25], ["O", "12i", 0.0094, 0.3628, 0.6428]], "relaxed_in": "r²SCAN+U (U = 1 eV on Ce, 1 eV on uranium and 1 eV on V)", "starting_structure": "a calculated one from the Alexandria database"}, "values": {"curie_temperature_K": null}, "ground_state": {"method": "r²SCAN+U", "program": "dft", "energy_above_hull_meV_per_atom": 147, "magnetic_order": "ferromagnetic"}, "notes_on_the_results": {"notes": ["Because of the f moments of Ce, none of the figures below is given as a value.", "They are fitted to E = −Σ J e·e over pairs of unit vectors, so a positive J favours parallel spins. There are 7 couplings, out to 7.4 Å, which take in those of longer bonds. Of the couplings, 3 are too small to tell from none, and taken as none. The fit has no separate term for one bond within that reach, at 7.44 Å, so its coupling is either missing or taken in by others. The fit misses the energies by 0.02 meV per spin, where those energies span 5.3 meV per spin. The spins are Ce 1.0 and V 2.0 μB, by the orders' net moments. Spin–orbit coupling is left out, and the functional describes the f moments of Ce badly, so what follows may be far from the truth.", "The chief couplings in meV, each with the first atom's number of such neighbours: Ce–V +0.89 (6 at 4.03 Å); Ce–Ce −0.05 (2 at 5.11 Å); V–V +0.46 (6 at 5.40 Å), +0.02 (6 at 5.99 Å).", "All of one atom's couplings add up to: Ce +5.22, V +8.19 meV.", "In the model this order is stable against every small turn, so no spiral, canting or other order lies lower.", "In a classical Monte Carlo (UppASD) it orders at 20 K, against 27 K in mean field. The Curie–Weiss temperature is +25 K for these classical spins.", "Magnons, by UppASD's linear spin-wave theory without anisotropy: their band is 16 meV wide, and the stiffness D of ħω = Dq² is 28 meV Å², the geometric mean of three principal values that run from 23 to 31. That is an exchange stiffness A of 0.26 pJ/m.", "With the same couplings, quantum spins that all had one S would have mean-field and Curie–Weiss temperatures (S + 1)/S times as large as these classical ones. But the model's moments differ in size, and if the real spins do too, no such factor holds."]}, "run_times": {"this_property": ["r²SCAN+U single point, 5 runs (18 atoms, 75 k-points, spin-polarised): 73 s to 6.4 min each on 4 vCPUs (Intel Xeon), summing to 14 min.", "r²SCAN+U single point, 7 runs (36 atoms, 45 k-points, spin-polarised): 2.1 to 7.8 min each on 16 vCPUs (Intel Xeon), summing to 30 min.", "UppASD, classical Heisenberg Monte Carlo temperature scan with the model's ground state and spin waves (4 spins and 26 couplings per cell, supercells of some thousands of spins): 27 s on 16 vCPUs (AMD EPYC).", "Together these used 9.0 vCPU-hours."]}}